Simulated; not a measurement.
{"formula": "CaHgSi", "space_group": "Cmcm", "property": "orbital make-up of the electronic states", "method": {"name": "r²SCAN, with Löwdin's projections of the states", "program": "our DFT code", "known_error": "In our tests on 61 crystals, our DFT code and VASP agreed within 0.05 eV on a centre and 1 point on a share nine times in ten, but another choice of orbitals often changes a share by 10 to 60% of itself, and typically moves a centre by 0.1 eV, or by 0.3 for an early metal's d and 0.7 for a metal's p."}, "notes": ["Our DFT code projects the states on free atoms' orbitals, made orthogonal by Löwdin's method, and our own script averages over energy, so counts and shares are approximate.", "A shell's centre is the mean energy of the middle 80% of its filled states, over all its element's atoms, and its marks are the means around their 10% and 90% points. Its count includes its share of the bonds, so a formally empty shell has one too.", "Energies are from the Fermi level, and states are counted down to −17 eV. A shell may have gaps between its marks, so its centre is a mean and needn't be a level. Weight in a distant band can pull a mark far out, and the centre too.", "Densities of states are of both spins, and are converged to about 5%, except beside narrow peaks and in dips. Those at the Fermi level are averaged over about 0.1 eV, so beside a steep edge they take in its tail.", "The rest of the states lies in shells that aren't named, such as most elements' outer s, or in no orbital, as between the atoms. Most metals' empty p shells aren't projected on, so their neighbours' counts and shares take in part of that weight.", "The empty d shell of Ca is projected on for the shares, and not for the counts.", "The d shell of Ca is wide enough to take in part of the neighbours' states, so its weight at the Fermi level can be too high.", "These states are calculated without spin–orbit coupling, which would split Hg 5d."], "caution": "The crystal's structure or ground state is in some doubt; see the notes after the results.", "values": {"filled_shells": {"Hg 5d": {"electrons_per_atom": 9.9, "centre_eV": -7.6, "lower_mark_eV": -8.1, "upper_mark_eV": -6.9}, "Si 3p": {"electrons_per_atom": 3.6, "centre_eV": -3.19, "lower_mark_eV": -7.4, "upper_mark_eV": -0.9}}, "states_at_the_fermi_level_per_eV_per_atom": 0.32, "mean_states_per_eV_per_atom_in_ranges_from_the_fermi_level": {"−1.5 to 0 eV": 0.34, "−0.3 to 0 eV": 0.32, "0 to 0.3 eV": 0.33, "0 to 1.5 eV": 0.42}, "shares_at_the_fermi_level_percent": {"Ca 3d": 37, "Si 3p": 25, "Hg 5d": 1, "the rest": 37}, "states_at_the_fermi_level_per_eV_per_atom_of_its_element": {"Ca 3d": 0.36, "Hg 5d": 0.01, "Si 3p": 0.24}}, "structure": {"cell": {"a": 4.409, "b": 16.4, "c": 3.858}, "sites": [["Ca", "4c", 0, 0.0989, 0.25], ["Hg", "4c", 0, 0.288, 0.25], ["Si", "4c", 0, 0.4576, 0.25]], "relaxed_in": "r²SCAN", "starting_structure": "a calculated one from the Alexandria database"}, "ground_state": {"method": "r²SCAN", "program": "our DFT code", "energy_above_hull_meV_per_atom": 15, "magnetic_order": "none"}, "notes_on_the_results": {"notes": ["Within 1.5 eV of the Fermi level the density of states, per eV and atom and averaged over about 0.1 eV, is highest (0.62) at +1.30 eV. Within 1.5 eV of the Fermi level it is lowest (0.30) at −0.45 eV.", "The remaining notes are on the crystal's structure and ground state.", "Learned potentials relaxed some other structures of this formula and put them higher, and DFT didn't calculate them, so one may still be lower."]}, "run_times": {"this_property": ["Our DFT code, r²SCAN single point with density of states, 2 runs (6 atoms, 576 k-points, 4,352-point k-mesh for the density of states): 32 to 33 s each on 16 vCPUs (Intel Xeon).", "Of these, the runs added for the analysis of the shells (methods run: r²SCAN) used 8.8 vCPU-minutes.", "Of these, the runs added for the analysis of the Fermi level (methods run: r²SCAN) used 8.5 vCPU-minutes.", "A calculation may also rest on runs that weren't added for it."]}}